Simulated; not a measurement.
{"formula": "Sr3Pt2O6", "space_group": "C2/c", "property": "Seebeck coefficient against doping and temperature", "of": {"carriers": "holes"}, "method": {"name": "Boltzmann equation at a constant relaxation time, on HSE06's bands with spin–orbit coupling, as our own script fitted them to its levels and r²SCAN's", "program": "The DFT code and BoltzTraP2 26.3.1", "known_error": "In our only tests with gaps over 1 eV in r²SCAN, on three oxides and TiCoSb, whose gaps reach 2.2 eV, it fell short of all 14 measured coefficients, typically by a third."}, "notes": ["BoltzTraP2 interpolated the bands from 175 k-points that symmetry leaves distinct, and misses further points near the edges by about 1 meV.", "Each mass is that of one parabolic band with as many holes and the same conductivity or Seebeck coefficient.", "The values without an axis are for grains of all orientations side by side. In so low a symmetry the axes are the conductivity's principal ones, which are found anew at each doping and temperature.", "While one sign of carrier conducts, the coefficient depends on how the relaxation time changes with energy, and not on its length. The second set of values has scattering in proportion to the density of states, which in doped crystals missed measurements by more, nearly always falling short, and sometimes had the wrong sign.", "Doping only moves the Fermi level in the static crystal's bands, which is crude at 10²¹ per cm³. Phonon drag and polarons are left out, and whether the crystal can be so doped or so heated isn't calculated.", "The remaining notes are on the crystal's structure and ground state.", "In our tests on compounds of Rh, Ir, Pd, Pt or Au with oxygen or a halogen, the gap in r²SCAN was typically 30 to 50% narrower than HSE06's, which may itself be too wide."], "caution": "Some of these results are doubtful; see the notes after them.", "values": {"net_doping_per_cm3": [1e+18, 1e+19, 1e+20, 1e+21], "seebeck_coefficient_microvolt_per_K": {"300 K": [715, 516, 319, 128], "600 K": [777, 579, 380, 184], "900 K": [814, 615, 417, 220]}, "seebeck_coefficient_with_scattering_by_density_of_states_microvolt_per_K": {"300 K": [644, 446, 251, 81], "600 K": [748, 550, 352, 167], "900 K": [801, 603, 405, 213]}, "seebeck_coefficient_by_axis_microvolt_per_K": {"best conducting": {"300 K": [722, 523, 326, 133], "600 K": [786, 588, 390, 194], "900 K": [824, 625, 427, 230]}, "second": {"300 K": [699, 501, 303, 110], "600 K": [745, 547, 348, 144], "900 K": [773, 575, 376, 174]}, "third": {"300 K": [701, 503, 307, 124], "600 K": [767, 569, 370, 173], "900 K": [798, 599, 401, 202]}}, "conductivity_over_relaxation_time_1e18_per_ohm_m_s": {"300 K": [0.0039, 0.038, 0.37, 3.0], "600 K": [0.0022, 0.022, 0.22, 1.9], "900 K": [0.0017, 0.017, 0.17, 1.5]}, "conductivity_over_relaxation_time_by_axis_1e18_per_ohm_m_s": {"best conducting": {"300 K": [0.0079, 0.079, 0.77, 6.4], "600 K": [0.0049, 0.049, 0.48, 4.3], "900 K": [0.0038, 0.038, 0.38, 3.6]}, "second": {"300 K": [0.0026, 0.026, 0.25, 1.9], "600 K": [0.0013, 0.013, 0.12, 1.0], "900 K": [0.00079, 0.0079, 0.078, 0.67]}, "third": {"300 K": [0.0011, 0.011, 0.1, 0.76], "600 K": [0.00057, 0.0057, 0.056, 0.48], "900 K": [0.0004, 0.004, 0.04, 0.36]}}, "fermi_level_below_the_valence_band_top_eV": {"300 K": [-0.16, -0.1, -0.04, 0.03], "600 K": [-0.38, -0.26, -0.14, -0.01], "900 K": [-0.61, -0.43, -0.25, -0.06]}, "conductivity_mass_in_electron_masses": {"300 K": [7.3, 7.3, 7.5, 9.3], "600 K": [13, 13, 13, 15], "900 K": [17, 17, 17, 18]}, "seebeck_mass_in_electron_masses": {"300 K": [5.5, 5.5, 5.5, 4.9], "600 K": [4.5, 4.5, 4.5, 4.2], "900 K": [4.0, 4.0, 4.0, 3.8]}, "highest_power_factor_over_relaxation_time_1e10_W_per_m_K2_s": {"300 K": 5.8, "600 K": 6.5, "900 K": 7.4}, "doping_at_that_power_factor_per_cm3": {"300 K": 5e+20, "600 K": 9e+20, "900 K": 1e+21}, "seebeck_coefficient_at_that_power_factor_microvolt_per_K": {"300 K": 185, "600 K": 193, "900 K": 220}, "gap_of_these_bands_eV": 3.55}, "structure": {"cell": {"a": 9.511, "b": 9.869, "c": 6.77, "beta": 90.96}, "sites": [["Sr", "4e", 0, 0.5913, 0.25], ["Sr", "8f", 0.1826, 0.075, 0.6258], ["Pt", "4c", 0.25, 0.25, 0], ["Pt", "4e", 0, 0.1804, 0.25], ["O", "8f", 0.054, 0.1737, 0.9585], ["O", "8f", 0.1574, 0.4324, 0.0636], ["O", "8f", 0.2148, 0.1849, 0.28]], "relaxed_in": "r²SCAN", "starting_structure": "a guess, made by putting other elements into another crystal's structure, and relaxing or resizing it with learned potentials"}, "ground_state": {"method": "r²SCAN", "program": "dft", "energy_above_hull_meV_per_atom": 0, "magnetic_order": "none"}, "notes_on_the_results": {"notes": ["The holes are so heavy that they may hop rather than move in bands, which the calculation assumes.", "The bands are r²SCAN's, corrected by a fit to HSE06's own levels at 38 k-points. Near the edges the fit misses a point that is left out of it by about 8 meV, on average.", "The bands have a gap of 3.55 eV, against a gap of 2.22 eV in r²SCAN with spin–orbit coupling.", "Within 0.3 eV of their top, the valence bands have maxima at Γ (one valley).", "The highest power factor is sought among the dopings of 10¹⁷ to 10²¹ per cm³ that give the coefficient the carriers' own sign, and leave the Fermi level within 0.5 eV of the gap. At 900 K it is still rising at one of those limits."]}, "run_times": {"this_property": ["r²SCAN+SOC single point with band energies, 5 runs (22 atoms, 32 k-points): from 42 s (bands at 21 k-points) to 63 s (bands at 75 k-points) on 16 vCPUs (Intel Xeon), summing to 4.6 min.", "Gaussian-process model of a hybrid's correction to the bands, 3 runs: 1 to 3 s each on 4 vCPUs (AMD EPYC), summing to 6 s.", "HSE06+SOC single point with band energies, 5 runs (22 atoms, 18 k-points, bands at 6 k-points, light settings): 1.7 to 3.0 min each on 32 vCPUs (Intel Xeon), summing to 12 min.", "BoltzTraP2, band interpolation and Boltzmann transport (22 atoms, 15 bands, 175 irreducible k-points): 5 s on 4 vCPUs (AMD EPYC).", "BoltzTraP2, band interpolation and search for valleys (22 atoms, 15 bands, 175 irreducible k-points): 2 s on 4 vCPUs (AMD EPYC).", "Together these used 7.5 vCPU-hours."]}}